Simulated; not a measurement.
{"formula": "Bi3In5O12", "space_group": "Ia-3d", "property": "refractive index and optical absorption", "method": {"name": "r²SCAN with spin–orbit coupling, by independent particles, with the shift that would give HSE06's gap without the coupling, and without excitons, local fields or phonons", "program": "dft", "known_error": "In our tests it missed 15 measured gaps of compounds of Tl, Pb or Bi by 0.4 eV on average, mostly too low, and eight refractive indices were 4% too high."}, "notes": ["Each transition is smeared by 0.1 eV, which limits how well an onset is placed.", "The remaining notes are on the crystal's structure and ground state.", "With spin–orbit coupling a gap in r²SCAN is usually too narrow, so it needn't be nearer the real one than the gap without."], "caution": "The crystal's structure or ground state is in some doubt; see the notes after the results.", "values": {"refractive_index_at_long_wavelengths": 2.29, "electronic_permittivity": 5.25, "refractive_index_at_589_nm": 2.41, "abbe_number": 13, "onset_of_direct_absorption_at_1_per_μm_eV": 3.42, "onset_above_band_gap_eV": 0.12, "onset_of_direct_absorption_at_10_per_μm_eV": 3.68, "direct_absorption_at_589_nm_per_μm": 0, "efficiency_of_an_ideal_solar_cell_0.5_μm_thick_by_direct_absorption_percent": 1.5}, "structure": {"cell": {"a": 13.242}, "sites": [["Bi", "24c", 0.125, 0, 0.25], ["In", "16a", 0, 0, 0], ["In", "24d", 0.375, 0, 0.25], ["O", "96h", 0.0239, 0.0609, 0.6504]], "relaxed_in": "r²SCAN", "starting_structure": "a calculated one from the Alexandria database"}, "ground_state": {"method": "r²SCAN", "program": "dft", "energy_above_hull_meV_per_atom": 118, "magnetic_order": "none"}, "notes_on_the_results": {"notes": ["Every transition is moved up by 0.77 eV, which without the coupling would make the least direct gap 3.74 eV, as in HSE06. The coupling narrows r²SCAN's least direct gap by 0.32 eV, to 2.65 eV, which the shift makes 3.42 eV. It narrows r²SCAN's band gap by 0.32 eV, and the same change turns the 3.63 eV in HSE06 into 3.30 eV.", "Up to 10 eV, the mean ε₂, smoothed by 0.1 eV, has peaks of 7.5 at 4.6 eV and 5.8 at 5.5 eV.", "Without the coupling, by the same functional and shift, absorption would reach 1 per μm at 3.74 eV, which is 0.11 eV above its band gap of 3.63 eV; the index at 589 nm would be 2.33; the Abbe number would be 16.9; a film's efficiency would be 0.4%.", "The remaining notes are on the crystal's structure and ground state.", "The ground state's band edges weren't searched for again with spin–orbit coupling, so its gap with that may be too wide.", "Without spin–orbit coupling, a wide gap in r²SCAN of an oxide of Bi is typically within about 10% of the measured edge of absorption."]}, "run_times": {"this_property": ["HSE06 single point with band energies (80 atoms, 2×2×2 k-mesh, bands at 2 k-points): 76 s on 32 vCPUs (AMD EPYC).", "r²SCAN+SOC single point with band energies (80 atoms, 2×2×2 k-mesh, with a search for the band edges over many further k-points): 92 s on 16 vCPUs (Intel Xeon).", "r²SCAN+SOC single point with independent-particle optics (80 atoms, 3×3×3 k-mesh, 12×12×12 k-mesh for the optics, 1,216 bands): 43 min on 16 vCPUs (AMD EPYC).", "r²SCAN single point with independent-particle optics, 2 runs (80 atoms, 3×3×3 k-mesh, 608 bands): 1.8 min (k·p interpolation between the k-points) and 6.6 min (12×12×12 k-mesh for the optics) on 16 vCPUs.", "Together these used 15 vCPU-hours."]}}